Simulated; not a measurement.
{"formula": "Ba3V1.5As0.5O8", "space_group": "R-3m", "property": "random alloy", "of": {"alloy": "Ba3(V1-xAsx)2O8", "x": 0.25}, "method": {"name": "r²SCAN on a special quasirandom cell of 130 atoms, at 0 K and without the entropy of mixing; the gap is HSE06's without spin–orbit coupling, self-consistent on one k-point, plus what a dense mesh adds in the end members, and with degenerate band edges averaged", "program": "The DFT code, and icet 4.0 for the arrangement", "known_error": "In our tests on 35 oxides of early transition metals to which it gave over 4 eV, HSE06's gap was always wider than the measured one, mostly an edge of absorption, by 1.0 eV on average; in 15 alloys, mostly of tetrahedral semiconductors, its bowing was 0.2 eV off on average."}, "notes": ["A point with no name holds a band edge of an end member, and in the alloy may lie on a valley's slope.", "In our tests two codes' mixing energies differed by up to 1.3 meV per atom, which here would be 0.05 eV in the interaction parameter.", "The distances are means over each shared site's 4 nearest atoms.", "The formation energy is relative to bcc Ba, bcc V, black As (not its usual form) and O₂ molecules.", "Coordinates of k are in the reciprocal axes of the conventional cell."], "structure": {"cell": {"a": 5.788, "c": 21.333}, "sites": [["Ba", "3a", 0, 0, 0], ["Ba", "6c", 0, 0, 0.2054], [{"V": 0.75, "As": 0.25}, "6c", 0, 0, 0.4072], ["O", "6c", 0, 0, 0.3277], ["O", "18h", 0.1607, 0.8393, 0.5658]], "relaxed_in": "r²SCAN", "starting_structure": "one between the relaxed Ba3V2O8 and Ba3(AsO4)2, both begun in the structure of Ba3V2O8, which is a measured one from the Crystallography Open Database"}, "values": {"band_gap_eV": 5.47, "band_gap_with_spin_orbit_eV": 5.46, "gap_type": "indirect", "valence_top_at": "zone-boundary point k = (0, 0, 1.5)", "conduction_bottom_at": "zone-boundary point k = (0.5, 0, 0.5)", "least_direct_gap_eV": 5.69, "gaps_to_the_conduction_edge_at_other_points_eV": {"near k = (0.42, 0, 0.93)": 5.52, "Γ": 5.7}, "bowing_at_this_x_eV": 2.29, "end_members_gaps_in_this_structure_eV": {"Ba3V2O8": 5.38, "Ba3(AsO4)2": 6.28}, "mixing_energy_meV_per_atom": -0.5, "interaction_parameter_eV_per_shared_site": -0.017, "formation_energy_eV_per_atom": -2.991, "density_g_per_cm3": 5.26, "volume_Å3_per_atom": 15.87, "volume_above_vegards_law_percent": 0.0, "mean_nearest_neighbour_distances_Å": {"V–O": 1.71, "As–O": 1.69}}, "ground_state": {"method": "r²SCAN", "program": "dft", "energy_above_hull_meV_per_atom": 0}, "notes_on_the_results": {"notes": ["The bowing is of the gap from zone-boundary point k = (0, 0, 1.5) to zone-boundary point k = (0.5, 0, 0.5), which is 5.38 eV in Ba3V2O8 and 7.43 in Ba3(AsO4)2.", "The structure is the supercell's average, in Ba3V2O8's symmetry, and the atoms lie up to 0.04 Å from its sites. A learned potential took the relaxation's first steps, and DFT finished it."]}, "run_times": {"this_property": ["r²SCAN single point, 6 runs (13 atoms): from 4 s (196 k-points) to 13 s (80 k-points) on 4 vCPUs, summing to 64 s.", "r²SCAN relaxation, 2 runs (13 atoms): 13 s (4×4×4 k-mesh, 5 steps) and 17 s (50 k-points, 6 steps) on 4 vCPUs.", "r²SCAN relaxation (130 atoms, 2×2×2 k-mesh, 4 steps): 2.5 min on 16 vCPUs (AMD EPYC).", "r²SCAN single point with band energies, 8 runs (13 atoms): from 6 s (10 k-points, bands at 4 k-points) to 29 s (4×4×4 k-mesh, bands at 48 k-points) on 4 vCPUs, summing to 2.0 min.", "r²SCAN single point with band energies (130 atoms, 1 k-point, bands at 8 k-points): 70 s on 16 vCPUs (AMD EPYC).", "The learned potential PET-MAD, first guess at the structure, which DFT may not use (13 atoms): 11 s on 4 vCPUs (Intel Xeon).", "The learned potential PET-MAD, relaxations of the shaken end members, with the choice of their supercell (130 atoms): 42 s on 4 vCPUs (Intel Xeon).", "HSE06 single point with band energies, 4 runs (13 atoms, bands at 4 k-points): from 12 s (25 k-points) to 34 s (10 k-points) on 16 vCPUs (AMD EPYC), summing to 95 s.", "icet and the learned potential PET-MAD, search for a special quasirandom structure, and its relaxation to start DFT from (130 atoms): 46 s on 4 vCPUs (AMD EPYC).", "r²SCAN+SOC single point with band energies, 2 runs (13 atoms, 10 k-points, bands at 4 k-points): 15 to 16 s each on 4 vCPUs (AMD EPYC).", "HSE06 single point with unfolded bands (130 atoms, 1 k-point, bands at 4 k-points): 35 min on 32 vCPUs (AMD EPYC).", "Together these used 20 vCPU-hours.", "Its runs, timed or not, include those on its pure end members."]}}